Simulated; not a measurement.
{"formula": "CrPS4", "space_group": "C2/m", "property": "magnetocrystalline anisotropy and orbital moments", "method": {"name": "r²SCAN with spin–orbit coupling, in the projected form, by second variation", "program": "dft", "known_error": "On insulators with first-row d³ or high-spin d⁵ ions in our tests, it missed the measured anisotropy by up to 0.35 meV per magnetic atom. On eight of those in the DFT code, second variation missed by up to 0.13 meV, which was half of that crystal's measured value, and gave the wrong sign for one with a tiny anisotropy. r²SCAN has no unique form for spins that can tilt. On 60 random magnets with small cells, in the DFT code but with older PAW data and coarser k-meshes, the spin–orbit part in its multicollinear form, which we trust less, differed from the projected form's by a median of 21%, and had the other sign for 6. In the projected form, second variation came within 10% of self-consistent runs for 56 of the 58 of those that had both."}, "notes": ["The anisotropy is for 0 K, and includes the dipolar energy. We haven't tested the orbital moments against measurements.", "An element's sites are numbered as they come in the structure.", "The remaining notes are on the crystal's structure and ground state.", "Without a U, the gap in r²SCAN+rVV10 of a compound with moments on an open d shell can be several times too narrow.", "r²SCAN+rVV10 can choose the wrong magnetic order, or give one to a crystal that really has none."], "caution": "Some of these results are doubtful; see the notes after them.", "values": {"anisotropy_constant_MJ_per_m3": 0.023, "anisotropy_energy_meV_per_magnetic_atom": 0.017, "easy_axis": "b", "hard_axis": "[−0.39 0 1]", "direction_is_clear_of_the_known_error": false, "orbital_moments_μB": {"spins along b": {"Cr": -0.015}, "spins along [0.79 0 1]": {"Cr": -0.015}}}, "structure": {"cell": {"a": 10.878, "b": 7.267, "c": 6.15, "beta": 92.06}, "sites": [["Cr", "4g", 0, 0.2453, 0], ["P", "4i", 0.2024, 0, 0.8359], ["S", "4i", 0.1294, 0, 0.1457], ["S", "4i", 0.3935, 0, 0.8097], ["S", "8j", 0.1343, 0.2335, 0.7013]], "relaxed_in": "r²SCAN+rVV10", "starting_structure": "a measured one from the Crystallography Open Database"}, "measured": ["The measured direction of the moments is mainly along the 6.1 Å axis, with a small component along the 10.9 Å axis, at 3 K, by neutron diffraction, on a powder (Calder et al., arXiv:2006.12539, 2020).", "A measured direction is that of the real order, which may not be the calculated one, and can change with temperature."], "ground_state": {"method": "r²SCAN+rVV10", "program": "dft", "energy_above_hull_meV_per_atom": 0, "magnetic_order": "antiferromagnetic"}, "notes_on_the_results": {"notes": ["In the calculated order, spins are parallel out to 5.44 Å, and opposed in all of the Cr–Cr pairs at 6.15 Å and in none at 6.54 Å. The real crystal's pattern can be another.", "Spin–orbit coupling is added to the collinear state by second variation. In r²SCAN the spin moments within atomic spheres are Cr ±2.71, S1 ±0.05 μB. Without spin–orbit coupling, and on a rough k-mesh, the gap is about 1.4 eV.", "The easiest direction comes out as b. Spins along [0.79 0 1] cost 0.0174 meV per magnetic atom more, and along [−0.39 0 1], the hardest, 0.0229. The barrier between the first two is K = 0.0230 MJ/m³. K is less than semilocal functionals usually miss by in an insulator, so which direction is easier isn't settled.", "In meV per magnetic atom, the energy along [0.79 0 1] less that along b is made of −0.0136 from spin–orbit coupling in second variation and +0.0310 from the dipolar fields between the atoms (without a sample's shape). Half the change in each element's spin–orbit energy is Cr −0.0142, P +0.0002, S +0.0003. That splits what two elements cause together equally between them, and would add up to the first part if second order were exact.", "Orbital moments are means over a site's atoms, projected on orthogonalised (Löwdin) atomic orbitals, in second variation, and positive where parallel to the atom's spin.", "The dipolar part is summed over the spin density of the run without spin–orbit coupling. It leaves out each atom's field on itself, taking an atom to be all the points that lie nearest to it. With touching spheres as the atoms, it would be +0.0294 meV per magnetic atom, in place of +0.0310.", "In its projected form, r²SCAN sees the spin density only along the direction that is being tested, so a tilt of the spins away from that direction has no exchange field.", "The finest k-mesh has 240 points, with a smearing of 0.05 eV. The directions are compared by their free energies at that smearing. The PAW data and the cutoff, of 528 eV, are the defaults of the DFT code.", "The remaining notes are on the crystal's structure and ground state.", "The crystal's relaxation began in space group C2 with 12 atoms in the primitive cell, and ended within 0.03 Å of the higher symmetry of space group C2/m."]}, "run_times": {"this_property": ["r²SCAN single point (24 atoms, 30 k-points, spin-polarised): 67 s on 4 vCPUs (Intel Xeon).", "NumPy and SciPy, dipolar sum over the spin density: 37 s on 4 vCPUs (Intel Xeon).", "r²SCAN single point with force-theorem magnetic anisotropy, continued from the converged state, 2 runs (24 atoms, 30 k-points, spin-polarised): 5.0 min and 12 min (240-point k-mesh for the non-self-consistent bands) on 4 vCPUs (Intel Xeon).", "Together these used 76 vCPU-minutes."]}}